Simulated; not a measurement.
{"formula": "C18H10N2O", "space_group": "P-1", "property": "relaxed structure and formation energy", "method": {"name": "r²SCAN+rVV10", "program": "dft", "known_error": "On molecular and organic crystals with hydrogen in our tests, none with a Hubbard U, it put 14 formation energies 0.1 eV per atom below their measured enthalpies, and made volumes 5% too small, on average. Its competing phases and elements may have used any of our builds. Put on one zero, their energies agreed within 0.13 meV per atom in nine of ten, but about one magnetic run in fifty ended in another state."}, "notes": ["The hull is built from a list of measured and predicted phases of these elements, in the same method. Most of those were relaxed by a learned potential and then loosely by DFT, which in a few left the potential's cell as it was.", "The formation energy leaves out zero-point energy, which matters with so much hydrogen.", "The cohesive energy is relative to free atoms, and not to free molecules.", "An organic compound can lie far above the hull and still keep, since its bonds change only over high barriers.", "The groups are judged by their atoms' distances, and leave out bonds to metals.", "A label such as C1 counts that element's sites, in the structure's order.", "The formation energy is relative to graphite, H₂ molecules, O₂ molecules and N₂ molecules.", "Our list of phases has no other structure of this formula, so none was compared."], "caution": "Some of these results are doubtful; see the notes after them.", "values": {"formation_energy_eV_per_atom": 0.059, "energy_above_hull_meV_per_atom": 280, "cohesive_energy_eV_per_atom": 5.57, "band_gap_eV": 1.99, "gap_is_direct": true, "least_direct_gap_eV": 1.99, "density_g_per_cm3": 1.45, "volume_Å3_per_atom": 10.02, "magnetic_order": "none", "covalent_groups_of_non_metals_per_formula_unit": {"C18H10N2O": 1}, "dimensions_of_bonding": 0, "is_polar": false, "nearest_neighbours_Å": {"C–H": 1.08, "C–N": 1.16, "C–O": 1.35, "C–C": 1.36}, "neighbours": {"C1, C2, C6 and C10": "3 C at 1.40 to 1.46 Å", "C3, C7, C9, C11, C13, C14, C15, C16, C17 and C18": "1 H at 1.08 Å and 2 C at 1.36 to 1.41 Å (C–C–C 119 to 123°)", "C4 and C5": "1 N at 1.16 Å and 1 C at 1.41 Å (N–C–C 176 to 179°)", "C8 and C12": "1 O at 1.35 to 1.36 Å and 2 C at 1.36 to 1.46 Å", "H1, H2, H3, H4, H5, H6, H7, H8, H9 and H10": "1 C at 1.08 Å", "O": "2 C at 1.35 and 1.36 Å (120° apart)", "N1 and N2": "1 C at 1.16 Å"}, "lowest_mixture_of_other_formulas": [{"formula": "C", "share_of_atoms": 0.565}, {"formula": "NH3·H2O", "space_group": "Pbca", "share_of_atoms": 0.226, "formation_energy_eV_per_atom": -0.675}, {"formula": "NH3", "space_group": "P2_13", "share_of_atoms": 0.129, "formation_energy_eV_per_atom": -0.365, "structure_is_from": "the Materials Project"}, {"formula": "CH4", "space_group": "I-43m", "share_of_atoms": 0.081, "formation_energy_eV_per_atom": -0.258, "structure_is_from": "the Materials Project"}], "energy_above_that_mixture_meV_per_atom": 280}, "structure": {"cell": {"a": 7.199, "b": 9.308, "c": 9.857, "alpha": 76.83, "beta": 74.96, "gamma": 85.72}, "sites": [["C", "2i", 0.0558, 0.3682, 0.2382], ["C", "2i", 0.0703, 0.5407, 0.6824], ["C", "2i", 0.0878, 0.3899, 0.7471], ["C", "2i", 0.1038, 0.2194, 0.2872], ["C", "2i", 0.1649, 0.4292, 0.0981], ["C", "2i", 0.1842, 0.5879, 0.5359], ["C", "2i", 0.2011, 0.7345, 0.4555], ["C", "2i", 0.1985, 0.2922, 0.6752], ["C", "2i", 0.2133, 0.0916, 0.8853], ["C", "2i", 0.2338, 0.1381, 0.7367], ["C", "2i", 0.2593, 0.9475, 0.9435], ["C", "2i", 0.2887, 0.479, 0.4672], ["C", "2i", 0.2995, 0.0372, 0.648], ["C", "2i", 0.3122, 0.7677, 0.3159], ["C", "2i", 0.3265, 0.8479, 0.8549], ["C", "2i", 0.3454, 0.8935, 0.7074], ["C", "2i", 0.3981, 0.5116, 0.3256], ["C", "2i", 0.4085, 0.6561, 0.2498], ["H", "2i", 0.0102, 0.3491, 0.8574], ["H", "2i", 0.128, 0.8241, 0.502], ["H", "2i", 0.1662, 0.1688, 0.9552], ["H", "2i", 0.2426, 0.9134, 0.0586], ["H", "2i", 0.3244, 0.8823, 0.2599], ["H", "2i", 0.3117, 0.071, 0.5334], ["H", "2i", 0.3622, 0.7351, 0.9007], ["H", "2i", 0.3964, 0.8164, 0.6377], ["H", "2i", 0.4748, 0.4239, 0.2771], ["H", "2i", 0.4951, 0.6812, 0.1399], ["O", "2i", 0.2911, 0.3342, 0.5352], ["N", "2i", 0.1531, 0.0976, 0.3204], ["N", "2i", 0.2575, 0.4783, 0.9836]], "relaxed_in": "r²SCAN+rVV10", "before_relaxation": {"source": "a measured one from the Crystallography Open Database", "space_group": "P-1", "cell": {"a": 7.492, "b": 9.506, "c": 10.133, "alpha": 76.22, "beta": 73.54, "gamma": 83.24}, "sites": [["C", "2i", 0.0604, 0.3713, 0.2397], ["C", "2i", 0.0658, 0.5402, 0.6836], ["C", "2i", 0.0896, 0.3904, 0.7473], ["C", "2i", 0.1087, 0.2226, 0.2871], ["C", "2i", 0.1669, 0.4311, 0.1002], ["C", "2i", 0.1785, 0.584, 0.539], ["C", "2i", 0.1904, 0.7277, 0.458], ["C", "2i", 0.2007, 0.2943, 0.6783], ["C", "2i", 0.2222, 0.0949, 0.8812], ["C", "2i", 0.2379, 0.1409, 0.7385], ["C", "2i", 0.2628, 0.9513, 0.9371], ["C", "2i", 0.2862, 0.4776, 0.4727], ["C", "2i", 0.2962, 0.0411, 0.6535], ["C", "2i", 0.2982, 0.7584, 0.3227], ["C", "2i", 0.32, 0.8531, 0.8521], ["C", "2i", 0.3364, 0.8976, 0.7109], ["C", "2i", 0.3947, 0.5084, 0.3344], ["C", "2i", 0.3997, 0.6485, 0.2596], ["H", "2i", 0.0252, 0.3578, 0.841], ["H", "2i", 0.1232, 0.8028, 0.4979], ["H", "2i", 0.1842, 0.1608, 0.9398], ["H", "2i", 0.2512, 0.9211, 0.0333], ["H", "2i", 0.3041, 0.8539, 0.2719], ["H", "2i", 0.3084, 0.0706, 0.5571], ["H", "2i", 0.3475, 0.7566, 0.8904], ["H", "2i", 0.3748, 0.8311, 0.653], ["H", "2i", 0.4631, 0.4345, 0.2931], ["H", "2i", 0.471, 0.6705, 0.1665], ["O", "2i", 0.2937, 0.3339, 0.5404], ["N", "2i", 0.1566, 0.1033, 0.3188], ["N", "2i", 0.2541, 0.4772, 0.9895]]}}, "measured": ["Measured at an unlisted temperature: a = 7.492 Å, b = 9.506 Å, c = 10.133 Å, α = 76.22°, β = 73.54° and γ = 83.24° (He et al., Organic & biomolecular chemistry, 2018; COD 7156413). The relaxed volume is 7.5% smaller. In the measured cell, the relaxed fractional coordinates put every atom but H within 0.14 Å of its measured place, and every H within 0.31 Å. A measured place of H is often rough, above all where it was found with X-rays, which hardly see H and put it too near the atom that it is bonded to."], "notes_on_the_results": {"notes": ["DFT reaches this structure both by itself and after a learned potential has taken the relaxation's first steps. No distortion of lower symmetry was looked for, except any that an order of spins or orbitals brings, so the crystal may be unstable against one.", "Its volume ends 7% smaller than in the measured structure from which it began. The calculation leaves out thermal and zero-point expansion.", "The strongest bonds, judged by their lengths, form separate C₁₈H₁₀ON₂ groups, and the shortest contact between those is H–H at 2.16 Å. Between atoms other than H it is C–N at 3.18 Å.", "No moments survive from a start with parallel spins.", "The band gap is direct, at the zone-boundary point k = (0.5, 0.5, 0.5). The conduction bands are as low at a point near k = (0.33, 0.45, 0.16), to within 0.01 eV. Here k is in the reciprocal axes of the conventional cell.", "In our tests on crystals of molecules, so narrow a gap in r²SCAN+rVV10 was typically 25 to 40% narrower than HSE06's, which may itself be too narrow."]}, "run_times": {"relaxation_and_ground_state": ["The learned potential PET-MAD, first guess at the structure, which DFT may not use (62 atoms): 45 s on 4 vCPUs (AMD EPYC).", "r²SCAN+rVV10 single point, 2 runs (62 atoms, 18 k-points, spin-polarised): 16 s each on 16 vCPUs (AMD EPYC).", "r²SCAN+rVV10 relaxation, 4 runs (62 atoms): from 11 s (18 k-points, 2 steps) to 31 s (18 k-points, 14 steps) on 16 vCPUs (AMD EPYC), summing to 86 s.", "r²SCAN+rVV10 single point with band energies, 3 runs (62 atoms, 18 k-points): from 11 s (bands at 15 k-points) to 25 s (bands at 77 k-points) on 16 vCPUs (AMD EPYC), summing to 58 s.", "Together these used 50 vCPU-minutes."]}}